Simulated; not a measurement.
{"formula": "La8Ru2Ir3", "space_group": "C2/m", "property": "Mössbauer parameters", "of": {"nucleus": "193Ir"}, "method": {"name": "r²SCAN", "program": "dft", "known_error": "These runs use's own PAW data, which differ from the ground state's."}, "notes": ["Spin–orbit coupling is left out, which can move the gradients at and beside Ir. In our tests it moved some heavy elements' by next to nothing, and Bi's in Bi₂Se₃ by over half."], "structure": {"cell": {"a": 14.539, "b": 8.361, "c": 7.088, "beta": 111.4}, "sites": [["La", "4i", 0.1193, 0, 0.7472], ["La", "4i", 0.3716, 0, 0.2896], ["La", "8j", 0.1259, 0.2444, 0.2651], ["Ru", "4i", 0.263, 0, 0.5771], ["Ir", "2a", 0, 0, 0], ["Ir", "4h", 0, 0.2569, 0.5]], "relaxed_in": "r²SCAN", "starting_structure": "a calculated one from the Alexandria database"}, "values": {"sites": {"Ir1": {"isomer_shift_mm_per_s": 3.23, "quadrupole_splitting_mm_per_s": 0.45, "Vzz_1e21_V_per_m2": 2.89, "asymmetry": 0.0, "Vzz_axis": "towards a neighbouring La"}, "Ir2": {"isomer_shift_mm_per_s": 3.67, "quadrupole_splitting_mm_per_s": -1.42, "Vzz_1e21_V_per_m2": -9.22, "asymmetry": 0.1, "Vzz_axis": "at 69° to its shortest bond (to La)"}}, "mean_isomer_shift_mm_per_s": 3.53}, "ground_state": {"method": "r²SCAN", "program": "dft", "energy_above_hull_meV_per_atom": 47, "magnetic_order": "none"}, "notes_on_the_results": {"notes": ["The parameters are for atoms at rest. Velocities are for the γ ray of 73 keV. The splitting has the sign of eQVzz, for the ground level's tabulated quadrupole moment Q of +751 mb (Stone, IAEA, INDC(NDS)-0833, 2021). A site's number counts its element's sites in the structure's order.", "By Löwdin's projections in the DFT code, Ir1's d orbitals hold 8.15 electrons, and dxy + dx²−y² − (dxz + dyz)/2 − dz² is 0.00, with z along the axis of Vzz; Ir2's d orbitals hold 8.16 electrons, and dxy + dx²−y² − (dxz + dyz)/2 − dz² is −0.04, with z along the axis of Vzz. These counts move charge from anions to cations, so they compare only between sites with like neighbours, and to about 0.03 electron. A positive imbalance makes Vzz more positive, but uneven p orbitals, which aren't counted, often outweigh it.", "The isomer shift is against Ir metal, from the density at the nucleus by a straight line that is fitted to the measured shifts of 7 sites. So few sites make the known error itself unsure, and five of them are complex ions, which we calculated in salts of our own choice."]}, "run_times": {"this_property": ["r²SCAN single point with electric field gradients (13 atoms, 512 k-points): 2.7 min on 16 vCPUs (Intel Xeon).", "r²SCAN single point with electric field gradients on a coarser k-mesh as a check (13 atoms, 216 k-points): 2.1 min on 4 vCPUs (Intel Xeon).", "r²SCAN single point (13 atoms, 216 k-points): 28 s on 16 vCPUs (AMD EPYC).", "Together these used 59 vCPU-minutes."]}}